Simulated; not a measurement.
{"formula": "Sr2CaPuO6", "space_group": "P2_1/c", "property": "magnetic ground state among collinear orders", "method": {"name": "r²SCAN+U (U = 1 eV on Pu)", "program": "dft", "known_error": "Our tests don't give its error for the magnetic order of a compound of Np or Pu, and it can choose the wrong order, or give one to a crystal that really has none."}, "notes": ["The moments are spins alone, and a site's is that within a sphere whose radius is about 0.4 of its atom's shortest bond.", "A label such as O1 counts that element's sites, in the structure's order.", "The values with spin–orbit coupling rest on a further run, with no atom moved and the spins started along c. All the others leave it out. A small change in an actinide's spin doesn't show that the coupling matters little.", "The moments on plutonium are the spins alone, without the orbital moment, which opposes the spin and is usually as large or larger. The real moments on plutonium, and their order, may be quite different, or they may vanish."], "caution": "Some of these results are doubtful; see the notes after them.", "values": {"magnetic_order": "ferromagnetic", "kind_of_order_is_decided_in_this_method": false, "net_moment_μB_per_formula_unit": 2.0, "magnetisation_T": 0.16, "site_moments_μB": {"Pu": 2.11, "O1": -0.09, "O2": -0.08, "O3": -0.08}, "with_spin_orbit": {"sizes_of_spin_moments_μB": {"Pu": 0.02}, "net_spin_moment_μB_per_formula_unit": 0.01}, "without_it_on_the_same_k_points": {"sizes_of_spin_moments_μB": {"Pu": 2.11}, "net_spin_moment_μB_per_formula_unit": 2.0}, "list_of_orders": [{"order": "spins opposed in all of the Pu–Pu pairs at 5.91 Å, half at 5.96 Å and none at 6.05 Å", "energy_meV_per_magnetic_atom": -0.4}, {"order": "spins opposed in none of the Pu–Pu pairs at 5.91 Å, half at 5.96 Å and all at 6.05 Å", "energy_meV_per_magnetic_atom": 0.0}, {"order": "parallel spins", "energy_meV_per_magnetic_atom": 0}, {"order": "spins opposed in none of the Pu–Pu pairs at 5.91 Å, half at 5.96 Å and none at 6.05 Å", "energy_meV_per_magnetic_atom": 0.2}]}, "structure": {"cell": {"a": 5.909, "b": 6.052, "c": 10.28, "beta": 125.22}, "sites": [["Sr", "4e", 0.2373, 0.0482, 0.7483], ["Ca", "2a", 0, 0, 0], ["Pu", "2d", 0.5, 0, 0.5], ["O", "4e", 0.1715, 0.1864, 0.4541], ["O", "4e", 0.2544, 0.7199, 0.442], ["O", "4e", 0.366, 0.0403, 0.2657]], "relaxed_in": "r²SCAN+U (U = 1 eV on Pu)", "starting_structure": "a calculated one from the Alexandria database"}, "ground_state": {"method": "r²SCAN+U", "program": "dft", "energy_above_hull_meV_per_atom": 0}, "notes_on_the_results": {"notes": ["By their coarse meshes of k-points, the list's energies can be several meV off.", "The magnetic order is undecided, since the lowest states are too close to rank with confidence. One of them has opposed spins and no net moment, and the values are for another.", "No state is clearly lower than this one, of those found from nine collinear starts. The list's distances and energies, per Pu, are from rougher runs with fewer k-points, on the structure relaxed from parallel spins. With the full k-points, and relaxed only where that promised a gain, the best other state lies 0.3 meV per Pu lower. That is so slight that parallel spins are shown by convention. The gap depends on the order: in r²SCAN+U and on the same k-points, another state, with opposed spins and no net moment, has a gap that is 0.10 eV wider. In the rougher runs, an opposed order at 0.0 meV per Pu has a gap in r²SCAN+U that is 0.16 eV wider than parallel spins'. The list leaves out further states, from +0.6 up.", "The electrons with a U may settle in several states, and this is the lowest that a search found in this cell.", "In a run with spin–orbit coupling, the spin density nearly cancels within each atom and over the cell, but it doesn't vanish. The magnetic orders were compared without the coupling, which can change which is lowest.", "A run with spin–orbit coupling can settle in several states, so it was started both afresh and from the saved density of a run without the coupling. A further start, from very small moments on Pu, ended 47 meV per Pu atom below the lower of those, which had a gap of 1.17 eV. So that further start gives the values with the coupling. In the state that is given, Pu's spin density nearly cancels within the atom, so its moment may exist only without the coupling. These starts can't rule out a still lower state. Each run that read the density was on the DFT code, and its time includes a repeat of the run that saved it."]}}